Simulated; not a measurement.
{"formula": "CrMn5Co6", "space_group": "Immm", "property": "magnetic ground state among collinear orders", "method": {"name": "r²SCAN", "program": "dft", "known_error": "On metals of V to Ni other than oxides and halides in our tests, it told rightly whether a magnet has a net moment or is an antiferromagnet in 82 of 96, made strong magnets' net moments 14% too large on average, and gave moments to 13 of 22 that have no magnetic order. Its competing phases and elements may have used any of our builds. Put on one zero, their energies agreed within 0.13 meV per atom in nine of ten, but about one magnetic run in fifty ended in another state."}, "notes": ["The moments are spins alone, and a site's is that within a sphere whose radius is about 0.4 of its atom's shortest bond.", "A label such as Mn1 counts that element's sites, in the structure's order.", "The polarisation is averaged over about 0.1 eV.", "Moments that are too large can reverse the polarisation's sign, as they do in iron.", "r²SCAN puts the magnetic metals Cr, Fe and Co too low in energy beside many of their compounds, so one that has been made can seem unstable, most of all where that element is among its competing phases.", "In our tests r²SCAN made most magnetic metals' net moments too large, a few by over half. A weak moment can be several times too large, and even a large one may not be real.", "r²SCAN's large moments on Mn made several metals' volumes over 5% too large in our tests."], "caution": "Some of these results are doubtful; see the notes after them.", "values": {"magnetic_order": "ferrimagnetic", "kind_of_order_is_decided_in_this_method": true, "net_moment_μB_per_formula_unit": 22.55, "magnetisation_T": 1.86, "site_moments_μB": {"Cr": -1.96, "Mn1": 3.25, "Mn2": 3.29, "Mn3": 3.21, "Co1": 1.59, "Co2": 1.49}, "spin_polarisation_at_fermi_level_percent": 43, "list_of_orders": [{"order": "the ground state's order (spins opposed in all of the Co2–Cr pairs at 2.44 Å, all of the Co1–Cr pairs at 2.46 Å, none of the Co2–Mn1 pairs at 2.47 Å and none of the Co2–Mn2 pairs at 2.50 Å)", "energy_meV_per_magnetic_atom": 0}, {"order": "spins opposed in all of the Co2–Cr pairs at 2.44 Å, half of the Co1–Cr pairs at 2.46 Å, none of the Co2–Mn1 pairs at 2.47 Å and none of the Co2–Mn2 pairs at 2.50 Å", "energy_meV_per_magnetic_atom": 53}, {"order": "spins opposed in none of the Co2–Cr pairs at 2.44 Å, none of the Co1–Cr pairs at 2.46 Å, none of the Co2–Mn1 pairs at 2.47 Å and half of the Co2–Mn2 pairs at 2.50 Å (1.4 μB on Cr)", "energy_meV_per_magnetic_atom": 79}]}, "structure": {"cell": {"a": 4.056, "b": 5.743, "c": 12.13}, "sites": [["Cr", "2a", 0, 0, 0], ["Mn", "2d", 0.5, 0, 0.5], ["Mn", "4i", 0, 0, 0.3336], ["Mn", "4j", 0.5, 0, 0.1695], ["Co", "4h", 0, 0.2564, 0.5], ["Co", "8l", 0, 0.2458, 0.1638]], "relaxed_in": "r²SCAN", "starting_structure": "a calculated one from the Alexandria database"}, "ground_state": {"method": "r²SCAN", "program": "dft", "energy_above_hull_meV_per_atom": 78}, "notes_on_the_results": {"notes": ["By their coarse meshes of k-points, the list's energies can be several meV off.", "Spins are opposed in all of the Co2–Cr pairs at 2.44 Å and in all of the Co1–Cr pairs at 2.46 Å.", "This is the lowest state found from 75 collinear starts. The list's distances and energies, per Cr or Mn or Co atom, are from rougher runs with fewer k-points, on the structure relaxed from parallel spins. Some spins of a parallel start turned over by themselves, so there is no relaxed parallel state to compare with. The list leaves out further states, from +79 up."]}}